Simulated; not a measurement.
{"formula": "As16Te3", "space_group": "R-3m", "property": "electric field gradients and quadrupole couplings", "method": {"name": "r²SCAN+rVV10", "program": "dft", "known_error": "In our tests on 74 crystals, 83 quadrupole couplings of various elements lay typically 10% from the measured ones, and within 25% four times in five, though small ones can be far off."}, "notes": ["The gradients are for atoms at rest. Vzz is the tensor's principal value of largest size. A coupling is the size of eQVzz/h, for the isotope's tabulated quadrupole moment Q (Stone, IAEA, INDC(NDS)-0833, 2021). A site's number counts its element's sites in the structure's order.", "Spin–orbit coupling is left out, which can move the gradients at and beside Te. In our tests it moved some heavy elements' by next to nothing, and Bi's in Bi₂Se₃ by over half."], "caution": "Some of these results are doubtful; see the notes after them.", "values": {"sites": {"As1": {"Vzz_1e21_V_per_m2": -8.66, "asymmetry": 0.0, "Vzz_axis": "along c", "isotope": "75As", "quadrupole_coupling_size_MHz": 65.1, "highest_NQR_line_MHz": 32.6}, "As2": {"Vzz_1e21_V_per_m2": -7.11, "asymmetry": 0.0, "Vzz_axis": "along c", "isotope": "75As", "quadrupole_coupling_size_MHz": 53.5, "highest_NQR_line_MHz": 26.7}, "As3": {"Vzz_1e21_V_per_m2": -7.0, "asymmetry": 0.0, "Vzz_axis": "along c", "isotope": "75As", "quadrupole_coupling_size_MHz": 52.6, "highest_NQR_line_MHz": 26.3}, "As4": {"Vzz_1e21_V_per_m2": -7.02, "asymmetry": 0.0, "Vzz_axis": "along c", "isotope": "75As", "quadrupole_coupling_size_MHz": 52.8, "highest_NQR_line_MHz": 26.4}, "As5": {"Vzz_1e21_V_per_m2": -7.09, "asymmetry": 0.0, "Vzz_axis": "along c", "isotope": "75As", "quadrupole_coupling_size_MHz": 53.3, "highest_NQR_line_MHz": 26.6}, "As6": {"Vzz_1e21_V_per_m2": 4.93, "asymmetry": 0.0, "Vzz_axis": "along c", "isotope": "75As", "quadrupole_coupling_size_MHz": 37.1, "highest_NQR_line_MHz": 18.5}, "As7": {"Vzz_1e21_V_per_m2": -7.2, "asymmetry": 0.0, "Vzz_axis": "along c", "isotope": "75As", "quadrupole_coupling_size_MHz": 54.2, "highest_NQR_line_MHz": 27.1}, "As8": {"Vzz_1e21_V_per_m2": -7.0, "asymmetry": 0.0, "Vzz_axis": "along c", "isotope": "75As", "quadrupole_coupling_size_MHz": 52.6, "highest_NQR_line_MHz": 26.3}, "Te1": {"Vzz_1e21_V_per_m2": 19.7, "asymmetry": 0.0}, "Te2": {"Vzz_1e21_V_per_m2": 2.37, "asymmetry": 0.0}}}, "structure": {"cell": {"a": 3.826, "c": 105.458}, "sites": [["As", "6c", 0, 0, 0.0619], ["As", "6c", 0, 0, 0.1067], ["As", "6c", 0, 0, 0.1607], ["As", "6c", 0, 0, 0.2055], ["As", "6c", 0, 0, 0.2594], ["As", "6c", 0, 0, 0.315], ["As", "6c", 0, 0, 0.4282], ["As", "6c", 0, 0, 0.473], ["Te", "3a", 0, 0, 0], ["Te", "6c", 0, 0, 0.3675]], "relaxed_in": "r²SCAN+rVV10", "starting_structure": "a guess, made by putting other elements into another crystal's structure, and relaxing or resizing it with learned potentials"}, "ground_state": {"method": "r²SCAN+rVV10", "program": "dft", "energy_above_hull_meV_per_atom": 31, "magnetic_order": "none"}, "notes_on_the_results": {"notes": ["By Löwdin's projections, As1's p orbital along the axis of Vzz holds 1.20 electrons, and the two across it 1.01 each on average; As2's p orbital along the axis of Vzz holds 1.15 electrons, and the two across it 1.01 each on average; As7's p orbital along the axis of Vzz holds 1.16 electrons, and the two across it 1.02 each on average. These counts move charge from anions to cations, so they compare only between sites with like neighbours, and to about 0.03 electron. In our tests an imbalance of under 0.2 electron followed the gradient poorly.", "At Te1 and Te2, a coarser mesh of k-points may change the gradient by up to a quarter, or by 0.04 × 10²¹ V/m² where it is small."]}, "run_times": {"this_property": ["r²SCAN+rVV10 single point with electric field gradients, 2 runs (19 atoms): 21 s (256 k-points) and 31 s (625 k-points) on 16 vCPUs (AMD EPYC).", "r²SCAN+rVV10 single point (19 atoms, 256 k-points): 31 s on 16 vCPUs (AMD EPYC).", "Together these used 22 vCPU-minutes."]}}